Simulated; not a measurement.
{"material": "amorphous Si₁₈Se₇₄Te₈", "family": "infrared chalcogenide glasses", "design": {"base": "Se", "second": "Te", "second_percent": 8, "third": "Si", "third_percent": 18, "fourth": null, "fourth_percent": 0}, "nominal_atomic_percent": {"Se": 74.0, "Si": 18.0, "Te": 8.0}, "method": "One cell of this glass, which learned potentials quenched from the melt and DFT then relaxed. One cell's values scatter about the glass's. The melts were cooled under a load, which was chosen to bring six trial glasses near their measured densities. So fast a quench leaves more disorder than a real glass has, and the composition may really crystallise or unmix. VASP then calculated the cells in r²SCAN+rVV10 at one k-point, without spin. A cell counts as relaxed if no force is over 0.15 eV/Å. A learned potential proposes how the ions follow a strain or a field, and directions in which it slides are pinned. That can leave one cell's modulus a fifth too high. The moduli are Voigt's averages, an upper bound. Neighbours are counted within 0.4 Å of the sum of their covalent radii but not across four-membered rings, and their means are over the atoms. The mean bond length averages each kind of bond's median. The formation energy is from the elements' crystals and molecules, whose runs had their own cutoff and k-meshes, with no correction. The electrons' responses are plain r²SCAN's. The spectrum is of independent electrons on a finer mesh, with the empty bands raised by HSE06's shift. Tauc's line is fitted where α is 100,000 to 400,000 per cm. The index is at 1550 nm, from that spectrum alone. The index leaves out the defects' absorption, below the Tauc gap or under 0.25 eV in r²SCAN. A nearly gapless cell's index can be a fifth from the others'.", "check_against_measurements": {"summary": "Against measurements on chalcogenide films and glasses, this method's mean error, and its root-mean-square error in a change, were: density 3% low and 4% (32 cases, and 1 with no value); Young's modulus 14% low and 20% (32 cases); index 7% high and 11% (18 cases); dielectric constant κ 4% high and 24% (8 cases, and 2 with no value); Tauc gap 22% low and 29% (27 cases). Over amorphous materials of all sorts, they were 1% high and 2% for 50 bond lengths, and 1% high and 13% for 53 coordination numbers. Between like materials the Tauc gap did no better than predicting no change. There were too few cases to judge dielectric constant κ. No formation energy or thermal conductivity was compared.", "properties": {"density": {"bar": "met", "least_change_taken_as_resolved": "10%"}, "Young's modulus": {"bar": "missed, with an error in a change of 20%, against a bar of 13% and 44% for predicting no change", "least_change_taken_as_resolved": "22%"}, "refractive index": {"bar": "missed, with an error in a change of 11%, against a bar of 3.5% and 22% for predicting no change", "least_change_taken_as_resolved": "13%"}, "mean bond length": {"bar": "missed, with an error in a change of 2.7% among films, against a bar of 2% and 22% for predicting no change", "least_change_taken_as_resolved": "4%"}, "mean coordination number": {"bar": "missed, with an error in a change of 13% (15% among films), against a bar of 10% and 69% for predicting no change", "least_change_taken_as_resolved": "17%"}}, "failed": {"Tauc gap, between like materials": "an error in a change of 29%, against a bar of 9% and 24% for predicting no change"}}, "atoms_in_the_cell": {"Se": 74, "Si": 18, "Te": 8}, "density_g_per_cm3": 3.903, "youngs_modulus_gpa": 11.803, "mean_coordination": 2.36, "mean_bond_length_angstrom": 2.349, "formation_energy_ev_per_atom": -0.183, "bulk_modulus_gpa": 9.539, "shear_modulus_gpa": 4.561, "failures": [], "structure_from_the_learned_potential": {"cubic_cell_side_angstrom": 14.584, "positions_angstrom": {"Se": [[6.771, 11.707, 13.49], [2.973, 5.157, 6.564], [2.315, 2.408, 2.426], [4.542, 7.803, 13.142], [13.566, 8.033, 3.432], [7.748, 2.062, 4.97], [10.201, 3.974, 2.854], [10.937, 10.272, 4.419], [10.467, 11.761, 13.726], [9.146, 0.599, 8.275], [2.171, 7.235, 1.584], [6.172, 2.823, 7.637], [1.932, 13.011, 1.261], [12.526, 6.585, 1.843], [0.46, 14.13, 4.396], [10.012, 4.373, 13.554], [9.043, 5.146, 8.972], [11.15, 3.39, 6.364], [2.662, 6.043, 10.293], [5.994, 12.331, 3.256], [10.156, 0.929, 0.532], [4.916, 8.859, 3.704], [5.369, 6.573, 3.341], [7.908, 12.805, 5.751], [12.052, 10.781, 2.24], [7.435, 14.0, 2.356], [6.246, 13.489, 8.447], [14.005, 14.537, 2.337], [0.337, 12.183, 9.436], [5.7, 6.468, 8.551], [3.911, 13.213, 3.871], [13.91, 12.915, 13.163], [2.277, 5.965, 3.505], [11.322, 6.921, 6.363], [14.126, 4.552, 11.622], [7.452, 1.933, 12.577], [5.76, 14.061, 10.692], [2.664, 13.208, 12.125], [4.681, 10.594, 10.513], [7.95, 5.463, 5.661], [10.68, 0.376, 4.241], [2.701, 2.874, 6.007], [4.615, 3.054, 9.427], [5.624, 8.546, 11.213], [0.013, 3.921, 8.212], [5.359, 9.334, 5.922], [8.375, 10.446, 1.976], [0.391, 1.087, 10.619], [12.165, 3.803, 14.371], [4.107, 14.375, 5.886], [8.443, 11.366, 10.443], [3.056, 11.036, 0.553], [11.681, 13.666, 10.597], [3.336, 8.674, 6.991], [10.379, 8.101, 14.538], [14.256, 7.581, 9.321], [4.721, 0.391, 0.162], [4.22, 12.699, 7.589], [11.446, 2.729, 10.154], [1.065, 1.545, 13.976], [13.97, 12.259, 5.344], [9.675, 13.036, 7.283], [1.247, 9.764, 14.387], [4.112, 3.702, 13.796], [13.312, 2.215, 2.739], [1.127, 9.734, 12.001], [9.055, 8.543, 12.564], [7.188, 3.109, 1.268], [1.151, 5.95, 14.452], [0.642, 10.385, 4.773], [7.054, 6.788, 1.647], [12.961, 0.348, 7.602], [1.859, 10.419, 6.886], [11.912, 10.078, 10.511]], "Si": [[6.365, 11.95, 11.248], [7.131, 4.919, 7.735], [8.782, 2.58, 14.308], [0.799, 11.965, 11.694], [3.908, 5.063, 8.669], [13.694, 14.09, 9.604], [5.866, 2.296, 14.186], [8.432, 14.539, 4.34], [11.235, 0.727, 9.08], [11.42, 2.563, 1.528], [1.303, 13.862, 13.812], [0.486, 5.518, 9.78], [13.716, 2.911, 10.078], [3.094, 1.982, 0.346], [10.367, 10.246, 0.845], [9.96, 2.507, 4.617], [8.715, 10.808, 12.618], [9.886, 5.237, 6.857]], "Te": [[12.141, 10.507, 7.985], [10.01, 9.025, 7.162], [6.102, 8.768, 0.36], [11.978, 7.57, 10.56], [4.304, 2.623, 4.061], [9.168, 8.617, 3.55], [0.112, 6.43, 4.953], [13.548, 7.266, 14.216]]}}, "structure_relaxed_by_dft": {"cubic_cell_side_angstrom": 14.636, "positions_angstrom": {"Se": [[6.831, 11.735, 13.588], [3.105, 5.325, 6.368], [2.504, 2.242, 2.352], [4.501, 7.821, 13.236], [13.338, 8.211, 3.571], [7.845, 2.053, 5.058], [10.273, 3.873, 2.853], [10.93, 11.188, 4.178], [10.556, 11.794, 13.543], [9.156, 0.753, 8.44], [2.502, 6.587, 1.482], [6.043, 2.806, 7.55], [2.157, 13.196, 1.228], [12.616, 6.631, 2.011], [0.598, 14.14, 4.388], [10.246, 4.409, 13.642], [9.07, 4.717, 8.956], [11.333, 3.118, 6.29], [2.686, 6.363, 10.033], [5.894, 12.27, 3.512], [10.45, 0.897, 0.384], [4.406, 8.568, 3.825], [5.227, 6.427, 3.512], [7.893, 12.86, 5.954], [12.114, 10.861, 2.116], [6.968, 14.2, 2.633], [6.266, 13.577, 8.592], [14.135, 14.514, 2.356], [0.225, 12.197, 9.573], [5.862, 6.472, 8.524], [3.761, 12.999, 4.149], [13.984, 13.124, 13.331], [1.402, 5.357, 3.206], [11.556, 6.536, 6.535], [14.336, 4.637, 11.575], [7.704, 2.048, 12.504], [5.789, 14.123, 10.839], [2.641, 13.257, 12.134], [4.604, 10.622, 10.693], [8.139, 5.386, 5.662], [10.597, 0.177, 4.082], [2.672, 3.029, 5.918], [4.454, 3.152, 9.291], [5.561, 8.539, 11.279], [0.053, 4.075, 8.144], [5.278, 9.466, 5.815], [8.382, 10.85, 1.811], [0.481, 1.142, 10.552], [12.394, 3.917, 14.538], [3.867, 14.213, 6.137], [8.332, 11.321, 10.447], [3.147, 11.149, 0.518], [11.722, 13.859, 10.693], [3.486, 8.83, 7.223], [10.374, 8.239, 0.053], [14.291, 7.76, 9.414], [4.884, 0.386, 14.533], [4.284, 12.563, 7.806], [11.627, 2.875, 10.154], [1.241, 1.664, 13.955], [14.126, 12.325, 5.462], [9.671, 13.213, 7.46], [1.264, 9.889, 14.61], [4.378, 3.782, 13.891], [13.327, 2.072, 2.891], [0.971, 9.824, 12.229], [9.013, 8.532, 12.729], [7.43, 2.931, 1.232], [1.087, 5.973, 14.358], [0.631, 10.337, 4.963], [6.959, 6.822, 1.828], [12.989, 0.341, 7.652], [1.9, 10.494, 7.06], [11.695, 10.129, 10.201]], "Si": [[6.331, 11.975, 11.371], [7.177, 4.823, 7.686], [9.045, 2.556, 14.28], [0.718, 12.059, 11.833], [3.935, 5.214, 8.515], [13.747, 14.174, 9.667], [6.1, 2.293, 14.13], [8.344, 14.534, 4.43], [11.292, 0.847, 9.142], [11.579, 2.54, 1.515], [1.394, 14.017, 13.863], [0.509, 5.684, 9.714], [13.897, 3.0, 10.03], [3.309, 2.016, 0.248], [10.33, 10.446, 0.74], [10.053, 2.347, 4.563], [8.718, 10.81, 12.623], [10.038, 4.914, 6.885]], "Te": [[11.719, 10.352, 7.588], [9.889, 8.466, 6.955], [6.04, 8.718, 0.495], [11.97, 7.675, 10.577], [4.366, 2.459, 4.151], [9.096, 9.44, 3.907], [0.509, 6.934, 4.93], [13.624, 7.437, 14.422]]}}, "run_times": ["melt and quench on a learned NEP in LAMMPS, and an anneal on PET-MAD-S 1.6, 6 runs (100 atoms): 698 to 1,073 s each on 4 vCPUs (AMD EPYC, Intel Xeon).", "r²SCAN+rVV10 relaxation in VASP, 6 runs (100 atoms): 556 to 1,237 s each on 16 vCPUs (AMD EPYC, Intel Xeon).", "r²SCAN response to a field in VASP, 4 runs (100 atoms): 1,587 to 3,785 s each on 16 vCPUs (AMD EPYC, Intel Xeon).", "r²SCAN+rVV10 force constants in VASP, 4 runs (100 atoms): 481 to 715 s each on 16 vCPUs (AMD EPYC, Intel Xeon).", "r²SCAN+rVV10 elastic constants in VASP, 6 runs (100 atoms): 933 to 2,047 s each on 16 vCPUs (AMD EPYC).", "HSE06 levels in VASP, 4 runs (100 atoms): 163 to 224 s each on 16 vCPUs (AMD EPYC).", "r²SCAN optical spectrum in VASP, 4 runs (100 atoms): 548 to 1,176 s each on 16 vCPUs (AMD EPYC)."]}